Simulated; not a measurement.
{"formula": "Cd4BeS5", "space_group": "I-4", "property": "electric field gradients and quadrupole couplings", "method": {"name": "r²SCAN", "program": "dft", "known_error": "In our tests on 74 crystals, 83 quadrupole couplings of various elements lay typically 10% from the measured ones, and within 25% four times in five, though small ones can be far off."}, "notes": ["The gradients are for atoms at rest. Vzz is the tensor's principal value of largest size. A coupling is the size of eQVzz/h, for the isotope's tabulated quadrupole moment Q (Stone, IAEA, INDC(NDS)-0833, 2021). A site's number counts its element's sites in the structure's order.", "The remaining notes are on the crystal's structure and ground state.", "The gap in r²SCAN is typically 20 to 30% too narrow, by our tests."], "values": {"sites": {"Cd": {"Vzz_1e21_V_per_m2": 3.28, "asymmetry": 0.6}, "Be": {"Vzz_1e21_V_per_m2": 0.012, "asymmetry": 0.0, "isotope": "9Be", "quadrupole_coupling_size_MHz": 0.015, "highest_NQR_line_MHz": 0.008}, "S1": {"Vzz_1e21_V_per_m2": -0.021, "asymmetry": 0.0, "Vzz_axis": "along c", "isotope": "33S", "quadrupole_coupling_size_MHz": 0.035, "highest_NQR_line_MHz": 0.017}, "S2": {"Vzz_1e21_V_per_m2": -1.31, "asymmetry": 0.23, "Vzz_axis": "at 79° to its shortest bond (to Be)", "isotope": "33S", "quadrupole_coupling_size_MHz": 2.19, "highest_NQR_line_MHz": 1.11}}}, "structure": {"cell": {"a": 8.922, "c": 5.691}, "sites": [["Cd", "8g", 0.1045, 0.2902, 0.4999], ["Be", "2a", 0, 0, 0], ["S", "2c", 0, 0.5, 0.25], ["S", "8g", 0.0837, 0.8217, 0.786]], "relaxed_in": "r²SCAN", "starting_structure": "a calculated one, made by putting other elements into a structure from the Materials Project or the Crystallography Open Database and relaxing it with the learned potential PET-OMat"}, "ground_state": {"method": "r²SCAN", "program": "dft", "energy_above_hull_meV_per_atom": 25, "magnetic_order": "none"}, "notes_on_the_results": {"notes": ["By Löwdin's projections, S1's p orbital along the axis of Vzz holds 1.76 electrons, and the two across it 1.75 each on average; S2's p orbital along the axis of Vzz holds 1.73 electrons, and the two across it 1.66 each on average. These counts move charge from anions to cations, so they compare only between sites with like neighbours, and to about 0.03 electron. In our tests an imbalance of under 0.2 electron followed the gradient poorly."]}, "run_times": {"this_property": ["r²SCAN single point with electric field gradients (10 atoms, 180 k-points): 12 s on 4 vCPUs (AMD EPYC).", "r²SCAN single point (10 atoms, 180 k-points): 18 s on 4 vCPUs (AMD EPYC).", "Together these used 2.0 vCPU-minutes."]}}